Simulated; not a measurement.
{"film": "amorphous Zr₂Al₂O₇", "guest": "Hf", "method": "Plane-wave PAW DFT in our DFT code, at Γ, in fixed periodic cells with one added atom of the guest. Many starts were proposed by a learned potential, and r²SCAN found every structure here, with a cutoff of 330 eV, coarse grids and a held total spin. Energies are single points at those structures, with a free spin and the program's search for lower electronic states, in r²SCAN, r²SCAN+rVV10 and PBEsol at 570 eV, and in HSE06 and DD-PBE0 at 510 eV. (The cutoffs are smooth, and the program's warnings quote their upper ends, 10% higher.) Another method may prefer another site, spin or path than r²SCAN's. DD-PBE0 is PBE0 with 1/ε∞ of exact exchange, here 0.26. A full shell with a wide gap was tested for a magnetic state only in r²SCAN. There is no spin–orbit coupling, and no thermal or zero-point term. A cell's highest filled and lowest empty Kohn–Sham levels are given where they lie at the guest, shifted for its images, which can put them outside the gap.", "cells": "The film is modelled by 6 periodic cells, with no surface, which were chosen from 8 for a low energy and a wide gap. First the learned potential PET-MAD-S 1.6 quenched them from the melt at a median rate of about 60 K/ps, with springs to keep hot anions from pairing. r²SCAN, in an earlier build of our DFT code, then aged each by keeping whichever of over 100 local disturbances lowered it, and r²SCAN+rVV10 relaxed it to zero stress. This record uses 2 of them.", "check_against_measurements": "We found no measured energy of solution or charge level to check these against. Ten ions' bonds in silica, two silicate glasses and As₂Se₃ were a mean of 3.7% from those in X-ray absorption, and mostly too long, which missed our mark of 3%. The measured ions have compensating charges nearby, which these lack, and six are in a glass of another composition.", "known_errors": "Cells scatter by a median 0.14 eV, and in 10 trials another seed's first search moved the stablest energy by a mean of 0.15 eV (each about 6% of a typical one), and at worst by 0.65 eV. In cells four times as large, 9 energies at charge +1 moved by a mean of 0.02 eV (about 1%), 16 at +2 by 0.10 eV (2%), and 10 at higher charges by 0.25 eV (5%), and at worst by 0.53 eV. About a tenth of charged sites have a potential that is centred away from the guest, and can be further off. VASP's r²SCAN, at the same structures, differed from 21 energies of solution by a mean of 0.04 eV (1.5%). A search twice as hard found a site over 0.1 eV lower for 16 of 81 charges, and ended that much higher for 3. Real films have rarer and deeper sites, and other defects, than a few small cells do, and their density may differ.", "film_alone": {"atoms_in_a_cell": {"Al": 20, "O": 70, "Zr": 20}, "density_g_per_cm3": 4.74, "r²SCAN_permittivity_at_Γ_as_a_median_of_three_cells": {"static": 15.85, "optical": 3.91}, "gap_at_Γ_eV": {"r²SCAN": 4.27, "r²SCAN+rVV10": 4.26, "PBEsol": 3.74, "HSE06": 5.4, "DD-PBE0": 6.26}}, "definitions": "An energy of solution is that of moving one atom from its own crystal (hcp Hf, relaxed in each semilocal method on a dense mesh), or from the vacuum, to the lowest site found in a cell. Any electrons go to or from the middle of that method's gap. A real contact sets another Fermi level, and each eV higher adds the charge × 1 eV, so a negative energy needn't mean that the metal dissolves. A charge is the whole cell's, and needn't be the guest's oxidation state. Its images are corrected by Kumagai and Oba's scheme. Charges from 0 to +4 were tried. A learned potential relaxed over 100 starts in a cell, in its voids and its bonds, and at each charge r²SCAN relaxed the lowest few and some others. In cell 1 r²SCAN also started from low sites found there for W, Sn and Pt. In cell 2 r²SCAN also started from low sites found there for Ti, Ru, Mo and Zr. The guest replaces no atom, so a slow reaction with the film could end lower. A charge has values only if r²SCAN leaves no loose electron, hole or spin in the film in at least half of the cells, though the film's own bonds may take up or give a pair of electrons. A level under 0 or over the gap lies in a band. Two of the film's atoms count as bonded up to 0.33 Å over their covalent radii's sum, unless both are Si, Ge, B or P and they share two or more N, O or C neighbours. A bond is listed as broken or made only if their distance also changes by over 0.5 Å, and a metal's contacts with metals, Si or Ge aren't listed.", "stablest_charge_at_mid-gap": {"r²SCAN": "+4", "r²SCAN+rVV10": "+4", "PBEsol": "+4", "HSE06": "+4", "DD-PBE0": "+4"}, "its_mean_energy_of_solution_eV": {"from_its_crystal": {"r²SCAN": -5.21, "r²SCAN+rVV10": -5.4, "PBEsol": -4.76}, "from_the_free_atom": {"r²SCAN": -11.57, "r²SCAN+rVV10": -12.09, "PBEsol": -11.82, "HSE06": -12.07, "DD-PBE0": -12.2}}, "references'_moments_μB": {"the_free_atom": 2.0}, "methods_agree_on": {"the_sign_from_its_crystal": true, "the_sign_from_the_free_atom": true}, "by_charge": {"+4": {"mean_from_its_crystal_eV": {"r²SCAN": -5.21, "r²SCAN+rVV10": -5.4, "PBEsol": -4.76}, "mean_from_the_free_atom_eV": {"r²SCAN": -11.57, "r²SCAN+rVV10": -12.09, "PBEsol": -11.82, "HSE06": -12.07, "DD-PBE0": -12.2}, "r²SCAN_lowest_sites": {"cell 1": {"from_its_crystal_eV": -4.48, "charge_correction_in_that_eV": 1.18, "film's_bonds_changed": {"broken": {"Al–O": 6, "Zr–O": 12}, "made": {"Al–O": 11, "Zr–O": 10}}, "neighbours_Å": "O 2.02, O 2.07, O 2.09, O 2.13, O 2.15, O 2.18, O 2.78", "guest's_Bader_charge_e": 2.71, "cell's_moment_μB": 0, "atoms_within_3.6_Å_of_the_guest_xyz": "O 0.24 -0.43 1.96; O -1.49 -1.40 0.30; O 0.53 1.14 -1.68; O 2.08 -0.33 0.31; O -1.09 1.67 0.82; O 0.54 -1.41 -1.58; O -1.80 -0.31 -2.10; Al -0.17 -0.26 -2.88; Al -2.36 1.99 -0.34; Al -2.30 -1.85 -1.32; Zr -1.19 -1.91 2.36; Zr 2.47 -2.10 -0.86; O 2.05 2.62 0.76; Zr 2.06 -1.26 2.44; Al 3.21 1.15 0.50; Al -1.16 2.26 2.53"}, "cell 2": {"from_its_crystal_eV": -5.94, "charge_correction_in_that_eV": 1.26, "film's_bonds_changed": {"broken": {"Al–O": 14, "Zr–O": 19}, "made": {"Al–O": 12, "Zr–O": 17}}, "neighbours_Å": "O 2.00, O 2.02, O 2.10, O 2.12, O 2.17, O 2.23", "guest's_Bader_charge_e": 2.69, "cell's_moment_μB": 0, "highest_filled_level": {"over_the_film's_valence_edge_eV": -0.79, "share_on_the_guest": 0.01}, "atoms_within_3.6_Å_of_the_guest_xyz": "O 0.77 -0.87 1.62; O -1.71 0.33 1.03; O 0.41 2.01 0.42; O 0.67 -1.14 -1.65; O -1.56 -1.26 -0.83; O -1.01 0.92 -1.77; O 1.35 1.62 -2.15; Zr -0.51 2.87 -1.31; Al -0.69 -2.53 -1.86; Zr -3.00 0.27 -1.19; Zr -1.31 -0.33 2.95; Al -2.26 -2.41 0.37; Zr 0.12 0.39 -3.40; O -0.68 -3.36 -0.11; O 3.38 -0.46 -0.74; O -1.90 -2.09 2.06; O -0.70 1.76 2.99; Al 2.15 -1.84 2.17"}}}}, "charges_with_no_value": {"0": "In r²SCAN much of the spin lies in the film, away from the guest, in most or all of the cells.", "+1": "In r²SCAN an electron lies in the film, away from the guest, in most or all of the cells.", "+2": "In r²SCAN an electron lies in the film, away from the guest, in most or all of the cells.", "+3": "In r²SCAN an electron lies in the film, away from the guest, in most or all of the cells."}, "run_times": ["the guest's starting places, by geometry alone, 2 runs: 6 to 7 s each on 4 vCPUs (AMD EPYC 9755).", "relaxations with a learned potential, and not DFT, 20 runs (111 atoms): 5 to 30 s each on one shared H100.", "relaxations at each charge, in r²SCAN at the searches' cutoff, in our DFT code, 2 runs (111 atoms): 103 to 109 s each on one H100.", "relaxations at each charge, in r²SCAN at the searches' cutoff, in our DFT code, 9 runs (111 atoms): 114 to 932 s each on 4 vCPUs (AMD EPYC, AMD EPYC 9755).", "single points in r²SCAN, then r²SCAN+rVV10, then PBEsol, with the search for lower states, in our DFT code, 8 runs (110 to 111 atoms): 90 to 465 s each on 8 vCPUs (AMD EPYC, AMD EPYC 9755).", "single points in HSE06, then DD-PBE0, with the search for lower states, in our DFT code, 2 runs (110 atoms): 14 to 20 s each on one H200.", "relaxations of the film with the guest taken out, in r²SCAN at the searches' cutoff, in our DFT code, 5 runs (110 atoms): 302 to 583 s each on 4 vCPUs (AMD EPYC 9755).", "single points in r²SCAN, with the search for lower states, in our DFT code, 5 runs (110 atoms): 86 to 293 s each on 8 vCPUs (AMD EPYC 9755).", "single points in HSE06, then DD-PBE0, with the search for lower states, in our DFT code, 6 runs (111 atoms): 15 to 51 s each on one H100.", "the free atom in r²SCAN, in our DFT code (1 atoms): 132 s on 8 vCPUs (AMD EPYC).", "the free atom in r²SCAN+rVV10, in our DFT code (1 atoms): 177 s on 8 vCPUs (AMD EPYC).", "the free atom in PBEsol, in our DFT code (1 atoms): 54 s on 8 vCPUs (AMD EPYC).", "the free atom in HSE06, in our DFT code (1 atoms): 108 s on 8 vCPUs (AMD EPYC).", "the free atom in DD-PBE0, in our DFT code (1 atoms): 175 s on 8 vCPUs (AMD EPYC 9755).", "the guest's own crystal, relaxed in r²SCAN, in our DFT code (2 atoms): 23 s on 8 vCPUs (AMD EPYC).", "the guest's own crystal, relaxed in r²SCAN+rVV10, in our DFT code (2 atoms): 26 s on 8 vCPUs (AMD EPYC).", "the guest's own crystal, relaxed in PBEsol, in our DFT code (2 atoms): 13 s on 8 vCPUs (AMD EPYC)."]}